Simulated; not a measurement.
{"subject": "Segregation of S in place of Mo to the coincidence interface of tetragonal MoSi2(110) with Ru(0001)", "series": ["Guests in place of Mo at the coincidence interface of tetragonal MoSi2(110) with Ru(0001), in which the guest changes", "S in place of Mo at the interfaces of MoSi2 (C11b), in which the other material or the faces that meet changes"], "method": "Plane-wave PAW r²SCAN, at a cutoff of 450 eV, with no spin–orbit coupling, zero-point energy or entropy. The periodic cell has 202 sites and one guest for every 1.24 nm² of the interface, 11.9 Å from its images. Its size is fixed, and its second interface, whose atoms are held, is 13.5 Å away across the MoSi2. The learned potential PET-MAD proposed forms at the interface from 66 starts. r²SCAN relaxed 7 of those forms, mostly the likeliest to be lowest. The perfect crystal, in a cell of 81 sites, was searched likewise. Throughout, the perfect crystal included, the guest replaces one Mo atom. It may prefer another sort of site, which isn't compared here. A guest beside a vacancy wasn't tried, and a large one may lie lower there. Nor was it tried on the sites of the Ru or inside that, where it may lie lower. Relaxations ran to 0.015 eV/Å, looser than the program's default, on 4 k-points with a Gaussian smearing of 0.25 eV. Each energy is a single point on 21 k-points, at a smearing of 0.15 eV, with a search for lower electronic states, extrapolated to no smearing. In those the program solves a few k-points and interpolates to the rest, which isn't its default, and the search's trials take a coarser mesh. The other cells' meshes are about as dense. The other methods are such single points on r²SCAN's lowest structures, scaled to their own volume of MoSi2: PBEsol (360 eV, lengths × 0.9978) and RPBE (360 eV, lengths × 1.0101). Neighbours are an element's atoms up to 1.25 times as far as its nearest. A segregation energy is a form's energy less that of the guest's lowest form in the perfect crystal, so a negative one means that the interface binds it. The perfect crystal's lowest form was also relaxed in r²SCAN in a cell of 432 sites. That changes its lowest energy by +0.00 eV in r²SCAN, +0.01 eV in PBEsol and +0.01 eV in RPBE, and the segregation energies count from there. Whether the guest would dissolve or precipitate isn't tested.", "known_errors": "In our tests on 6 cases at interfaces, twice the area moved the lowest segregation energy by 0.04 eV on average (8% of the mean size, and at most 0.11 eV), and the change in the work of separation by 0.07 eV on average (8% of the mean size, and at most 0.18 eV). Harder searches on other potentials found a form over 0.05 eV lower, in the bulk or at the interface, in none of 20 random cases, and on the faces in 4 of 20. None of those tests had a compound wire or SiO2. In MoSi2 and WSi2 a defect's energy can converge slowly with the cell's size. So a weak binding's sign may differ at a lower coverage. ", "lab_check": "Too few measurements could be compared to pass or fail our segregation energies at interfaces. Against the only one, a loosely measured enthalpy at Al's interface with Al₂O₃, r²SCAN bound the guest too weakly, by 57% of the measured size.", "clean_interface": {"method": "r²SCAN", "surface_cells_of_wire_and_partner": [7, 19], "angle_between_their_shortest_lattice_vectors_deg": 4.2, "wire_strain_percent": 0, "partner_principal_strains_percent": [1.6, 1.3], "wire_thickness_A": 13.5, "partner_thickness_A": 8.6, "wire_atoms_in_a_full_layer": 21, "wire_atoms_added_at_the_interface": 0, "wires_outer_layers": [{"atoms": 21, "spacing_from_the_partners_first_layer_A": 2.22}], "pairs_across_the_interface": {"Mo-Ru": {"shortest_A": 2.49, "within_3.6_A": {"pairs_per_nm2": 21.8, "mean_A": 2.98}}, "Si-Ru": {"shortest_A": 2.32, "within_3.08_A": {"pairs_per_nm2": 26.6, "mean_A": 2.64}}}, "work_of_separation_J_m2": 4.24, "work_of_parting_one_layer_within_the_wire_J_m2": 3.73, "found_by": "learned potentials' searches over translations and the number of the wire's formula units, with the lowest forms relaxed in r²SCAN. The orientation and termination were chosen, and the interface was kept sharp."}, "in_the_perfect_crystal": [{"form": "in place of Mo", "r²SCAN": {"site_without_the_guest": {"neighbours": "10 Si at a mean 2.60 Å and 4 Mo at a mean 3.20 Å", "Voronoi_volume_A3": 13.3}, "guest_off_that_site_A": 0.84, "guest_to_neighbours_A": {"Si": [2.08, 2.38, 2.38, 2.39, 2.39]}, "guest_Voronoi_volume_A3": 13.6, "largest_move_of_the_host_A": 0.3, "guest_Bader_charge_e": -1.58}}], "at_the_interface": [{"form": "in place of Mo, 1.4 Å from the plane", "such_places_per_nm2": 0.81, "r²SCAN": {"site_without_the_guest": {"neighbours": "2 Ru at a mean 2.77 Å, 8 Si at a mean 2.62 Å and 2 Mo at a mean 3.19 Å", "Voronoi_volume_A3": 13.7}, "guest_off_that_site_A": 0.94, "guest_to_neighbours_A": {"Si": [2.21, 2.35, 2.49, 2.75], "Ru": [2.53], "Mo": [2.62]}, "guest_Voronoi_volume_A3": 14.9, "largest_move_of_the_host_A": 0.46, "guest_Bader_charge_e": -1.3, "segregation_energy_eV": -3.38}}, {"form": "in place of Mo, 1.4 Å from the plane", "such_places_per_nm2": 0.81, "r²SCAN": {"site_without_the_guest": {"neighbours": "2 Ru at a mean 2.78 Å, 8 Si at a mean 2.61 Å and 2 Mo at a mean 3.19 Å", "Voronoi_volume_A3": 13.6}, "guest_off_that_site_A": 0.89, "guest_to_neighbours_A": {"Si": [2.23, 2.4, 2.55, 2.74, 2.77], "Ru": [2.56], "Mo": [2.58]}, "guest_Voronoi_volume_A3": 15.0, "largest_move_of_the_host_A": 0.51, "guest_Bader_charge_e": -1.25, "segregation_energy_eV": -3.29}}, {"form": "in place of Mo, 1.4 Å from the plane (the roomiest site)", "such_places_per_nm2": 0.81, "r²SCAN": {"site_without_the_guest": {"neighbours": "3 Ru at a mean 2.87 Å, 8 Si at a mean 2.62 Å and 2 Mo at a mean 3.18 Å", "Voronoi_volume_A3": 13.7}, "guest_off_that_site_A": 0.94, "guest_to_neighbours_A": {"Si": [2.25, 2.35, 2.38, 2.78], "Ru": [2.54], "Mo": [2.63]}, "guest_Voronoi_volume_A3": 14.8, "largest_move_of_the_host_A": 0.45, "guest_Bader_charge_e": -1.33, "segregation_energy_eV": -3.17}}, {"form": "in place of Mo, 0.5 Å from the plane (the tightest site)", "such_places_per_nm2": 0.81, "r²SCAN": {"site_without_the_guest": {"neighbours": "8 Si at a mean 2.58 Å, 3 Ru at a mean 2.81 Å and 2 Mo at a mean 3.16 Å", "Voronoi_volume_A3": 13.2}, "guest_off_that_site_A": 0.76, "guest_to_neighbours_A": {"Ru": [2.24, 2.25, 2.27], "Si": [2.76, 2.76, 2.77, 2.85, 2.86, 2.86, 3.15, 3.22]}, "guest_Voronoi_volume_A3": 14.0, "largest_move_of_the_host_A": 0.28, "guest_Bader_charge_e": -0.59, "segregation_energy_eV": -2.53}}, {"form": "in place of Mo, 0.5 Å from the plane", "such_places_per_nm2": 0.81, "r²SCAN": {"site_without_the_guest": {"neighbours": "8 Si at a mean 2.60 Å, 3 Ru at a mean 2.84 Å and 2 Mo at a mean 3.17 Å", "Voronoi_volume_A3": 13.5}, "guest_off_that_site_A": 0.91, "guest_to_neighbours_A": {"Ru": [2.2, 2.27, 2.33], "Si": [2.4, 2.57, 2.7]}, "guest_Voronoi_volume_A3": 14.0, "largest_move_of_the_host_A": 0.28, "guest_Bader_charge_e": -0.73, "segregation_energy_eV": -2.52}}, {"form": "in place of Mo, 0.7 Å from the plane", "such_places_per_nm2": 0.81, "r²SCAN": {"site_without_the_guest": {"neighbours": "8 Si at a mean 2.58 Å, 3 Ru at a mean 2.83 Å and 2 Mo at a mean 3.17 Å", "Voronoi_volume_A3": 13.4}, "guest_off_that_site_A": 0.69, "guest_to_neighbours_A": {"Ru": [2.23, 2.28], "Si": [2.28, 2.56, 2.68, 2.7]}, "guest_Voronoi_volume_A3": 13.8, "largest_move_of_the_host_A": 0.22, "guest_Bader_charge_e": -0.89, "segregation_energy_eV": -2.26}}], "lowest_form": {"segregation_energy_eV": {"r²SCAN": -3.38, "PBEsol": -2.99, "RPBE": -2.94}, "agreement": "The methods agree on the sign. In r²SCAN, PBEsol and RPBE the interface binds the guest. They span 0.44 eV, or 13% of the largest."}, "cohesion": {"method": "The cell is parted between its two materials by 13 Å of vacuum, with a dipole correction, and relaxed. The change in the work of separation is the guest's energy on the faces less that in its lowest form at the interface (Rice and Wang's measure), so a positive one strengthens it and a negative one embrittles it. This is ideal brittle parting, with no plasticity, and it matters only as far as the guest gathers there. r²SCAN relaxed 3 of the potential's forms on the faces. The two materials stay joined at the cell's second interface.", "lab_check": "This sort missed its lab check, of the sign of a guest's effect on adhesion. With the guest in the lowest form that counted on either face, r²SCAN (in some cases r²SCAN+rVV10) had the right sign in 12 of 13 cases where it lowers a measured adhesion, and in 6 of 11 where it raises one (3 of 11 before we found values on oxides' faces unsound, and stopped counting them). With the guest kept on the wire's face those were 9 of 13 and 9 of 11. Most of the measurements are loose, and a bare face can be far more reactive than a real one.", "with_the_guest_on_the_face_of_the_wire": {"form": "1.6 Å beyond the outermost plane of the face of MoSi2, with one Mo site left empty 3.1 Å away", "r²SCAN": {"site_without_the_guest": {"neighbours": "8 Si at a mean 2.59 Å and 2 Mo at a mean 3.15 Å"}, "guest_off_that_site_A": 3.11, "guest_to_neighbours_A": {"Si": [2.21, 2.21], "Mo": [2.61]}, "largest_move_of_the_host_A": 0.12, "guest_Bader_charge_e": -1.29, "change_in_work_function_eV": 0.22, "segregation_energy_eV": -6.6}, "change_in_work_of_separation_eV_per_guest": {"r²SCAN": -3.22, "PBEsol": -3.02, "RPBE": -3.16}, "at_this_coverage": {"r²SCAN": {"J_m2": -0.42, "percent_of_the_clean_work": -9.8}}, "agreement": "The methods agree on the sign. In r²SCAN, PBEsol and RPBE it lowers the work of this parting, which isn't the easiest. They span 0.20 eV, or 6% of the largest."}, "with_the_guest_on_the_face_of_the_other_material": {"form": "1.6 Å beyond the outermost plane of the face of Ru, with one Mo site left empty on the other face", "r²SCAN": {"site_without_the_guest": {"neighbours": "8 Si at a mean 2.59 Å and 2 Mo at a mean 3.15 Å"}, "guest_to_neighbours_A": {"Ru": [2.29, 2.3, 2.3]}, "largest_move_of_the_host_A": 0.15, "guest_Bader_charge_e": -0.52, "change_in_work_function_eV": 0.07, "segregation_energy_eV": -7.08}, "change_in_work_of_separation_eV_per_guest": {"r²SCAN": -3.7, "PBEsol": -3.6, "RPBE": -3.49}, "at_this_coverage": {"r²SCAN": {"J_m2": -0.48, "percent_of_the_clean_work": -11.3}}, "agreement": "The methods agree on the sign. In r²SCAN, PBEsol and RPBE it lowers the work of separation of the interface. They span 0.21 eV, or 6% of the largest."}, "notes_on_the_results": {"doubts": ["The clean MoSi2 parts more easily within itself, so this isn't where the joint would break, and its own atoms may also gain by staying on the other face."]}}, "structure": {"about": "The lowest form at the interface, relaxed in r²SCAN, in Å, from the guest outwards. The interface is normal to z.", "cell": [[11.283, 3.918, 0.0], [2.226, 11.755, 0.0], [-0.141, 0.486, 22.089]], "atoms": "S 0.00 0.00 0.00; Si -0.09 2.15 0.52; Si 1.02 -0.17 -2.11; Si 2.32 0.77 0.51; Ru -0.04 -0.33 2.51; Mo -1.27 1.15 -1.98; Si -2.63 0.77 0.28; Si -1.27 -1.48 -2.11; Si 2.22 -2.14 0.36; Si -0.13 -3.33 0.38; Si 0.97 2.52 -2.02; Si -2.67 -2.06 0.44; Ru 1.49 1.95 2.54; Mo 0.98 -2.73 -2.01; Ru -1.28 2.17 2.55; Ru 2.63 -0.57 2.44; Ru -2.77 -0.22 2.37; Mo 2.11 3.23 0.17; Ru -1.53 -2.68 2.34; Ru 1.17 -2.81 2.41; Mo 3.21 1.18 -2.02; Mo -2.41 3.17 0.15; Si 3.24 -1.43 -1.98; Si -3.55 -0.12 -1.99; Mo -0.16 -0.79 -4.29; Mo 4.36 -0.73 0.21; Si -1.32 3.79 -2.05; Si -0.24 4.57 0.13; Si -0.18 1.82 -4.28; Si -1.26 -4.04 -1.97; Ru 0.09 1.23 4.61; Mo -4.72 -0.72 0.16; Si -3.56 2.50 -2.01; Si 4.41 1.95 0.06; Si 2.11 0.54 -4.32; Mo -3.50 -2.72 -1.97; Ru -1.45 -1.04 4.55; Ru 1.26 -1.25 4.56; Si -2.40 0.52 -4.26; Ru 0.38 4.41 2.43; Mo 2.13 -4.65 0.20; Ru 4.23 1.67 2.45; Si -4.81 1.85 0.37; Ru -3.87 2.38 2.52; Si 2.09 -2.10 -4.28; Mo -2.37 -4.70 0.21; Si -2.43 -2.11 -4.29; Ru 3.86 -2.96 2.33; Si 3.22 3.81 -2.04; Si -0.15 -3.40 -4.27; Ru -2.64 1.39 4.58; Ru 2.83 1.03 4.57; Ru -4.28 -2.44 2.47; Si 3.23 -4.04 -2.03; Mo 0.96 5.11 -2.04; Ru -0.34 -5.09 2.38; Si 4.45 -3.46 0.14; Mo 2.08 3.13 -4.29; Ru -2.42 4.58 2.53; Ru -0.23 -3.50 4.59; Ru 3.08 4.21 2.52; Mo -2.43 3.12 -4.27; Si -4.71 -3.44 0.33; Ru -1.06 3.73 4.58; Ru 1.65 3.53 4.62; Si 2.13 5.73 0.22; Mo 4.36 -0.78 -4.28; Si -0.16 4.45 -4.29; Si 4.36 4.49 0.41; Ru -4.19 -0.82 4.61; Ru 4.04 -1.44 4.59; Si 4.33 1.82 -4.28; Ru -2.97 -3.26 4.58; Ru -3.16 -4.89 2.61; Mo -4.67 -0.79 -4.29; Ru 2.49 -3.71 4.57; Si 5.51 2.52 -2.07; Si -4.70 1.82 -4.28; Si 0.95 -0.16 -6.56; Mo 2.10 -4.69 -4.28; Si -3.52 -5.33 -2.00; Ru -0.01 -0.32 6.70; Mo -1.30 1.15 -6.54; Mo -2.41 -4.70 -4.28; Si -1.28 -1.45 -6.55; Si 4.38 -3.39 -4.27; Si 0.96 2.47 -6.56; Ru -1.21 2.15 6.66; Ru 1.54 1.96 6.67; Ru 4.36 3.29 4.58; Ru 2.72 -0.56 6.59; Mo 0.97 -2.76 -6.54; Si -4.66 -3.39 -4.27; Ru -3.87 3.97 4.58; Ru -2.74 -0.14 6.70; Ru 1.18 -2.80 6.66; Ru -1.53 -2.59 6.70; Si -5.80 -4.04 -2.01; Mo 3.21 1.16 -6.54; Si 3.23 -1.45 -6.54; Si -3.57 -0.15 -6.55; Si 2.07 5.74 -4.29; Si 3.23 6.42 -2.01; Ru 5.76 4.03 2.54; Si -4.65 -5.94 0.44; Si 4.35 4.45 -4.29; Ru -1.77 -5.77 4.57; Si -1.32 3.75 -6.55; Mo 5.47 5.11 -2.06; Si -1.30 -4.08 -6.55; Si -3.56 2.46 -6.54; Ru -5.78 -4.68 2.55; Mo -3.55 -2.76 -6.53; Ru -5.72 -3.06 4.58; Ru -3.90 2.38 6.61; Ru 0.35 4.43 6.70; Ru 3.16 5.79 4.61; Ru 4.27 1.75 6.71; Si 3.20 3.76 -6.56; Ru -4.28 -2.38 6.67; Ru 4.63 6.37 2.59; Ru 3.89 -3.01 6.69; Mo 0.95 5.07 -6.54; Si 3.21 -4.07 -6.54; Ru -0.34 -5.07 6.68; Ru -2.36 4.58 6.70; Ru 3.08 4.21 6.70; Ru -4.55 -5.58 4.68; Si -4.67 -6.01 -4.28; Ru -3.10 -4.85 6.62; Mo -0.16 -0.82 -8.80; Ru 0.16 1.27 8.78; Si 5.48 2.48 -6.55; Ru 1.34 -1.18 8.73; Ru -1.39 -0.98 8.80; Si -0.19 1.78 -8.82; Mo -5.78 -6.63 -2.03; Si 2.10 0.50 -8.84; Ru 2.81 0.98 8.66; Si -2.44 0.49 -8.82; Si -3.53 -5.37 -6.54; Ru -2.66 1.50 8.74; Si 2.08 -2.13 -8.82; Si -2.46 -2.14 -8.76; Ru 5.93 5.57 4.64; Ru -0.25 -3.49 8.78; Si -0.17 -3.43 -8.81; Mo 2.08 3.09 -8.81; Mo -2.45 3.08 -8.79; Si -5.82 -4.08 -6.55; Ru 1.69 3.49 8.88; Si 3.21 6.39 -6.55; Ru 5.78 3.98 6.69; Ru -1.00 3.68 8.93; Ru -4.17 -0.74 8.79; Ru 4.09 -1.44 8.75; Ru -2.95 -3.31 8.76; Mo 4.34 -0.81 -8.79; Si -0.17 4.40 -8.80; Ru 2.44 -3.69 8.85; Mo 5.46 5.08 -6.54; Si 4.34 1.80 -8.82; Ru -5.83 -4.59 6.71; Mo -4.70 -0.81 -8.80; Si -4.72 1.79 -8.84; Mo 2.08 -4.73 -8.80; Mo -2.42 -4.75 -8.78; Ru -3.79 4.02 8.75; Si 4.37 -3.42 -8.78; Ru 4.60 6.48 6.70; Ru -1.82 -5.65 8.67; Si -4.67 -3.43 -8.80; Ru 4.42 3.44 8.95; Si 2.05 5.70 -8.83; Si 4.32 4.41 -8.84; Si 0.83 0.27 10.92; Ru -5.70 -2.98 8.89; Mo -5.80 -6.68 -6.53; Si -1.35 -1.51 -10.89; Ru 3.15 5.81 8.91; Mo -1.32 1.08 -11.03; Ru -4.58 -5.55 8.73; Si 3.04 -0.96 10.89; Si 0.76 2.87 10.99; Mo 0.93 -2.79 -11.02; Si -3.72 0.33 10.93; Mo 3.10 1.64 11.04; Si -1.49 -3.62 10.91; Si -4.67 -6.05 -8.81; Si -1.40 3.82 -10.98; Si -3.73 2.86 10.88; Mo -3.56 -2.81 -11.00; Ru 6.01 5.60 8.65; Si 0.78 -4.82 11.00; Si 3.03 4.22 10.92; Mo 0.93 4.98 -11.04; Si 3.27 -4.08 -10.98; Si -3.65 -4.90 10.88; Si 5.41 2.85 11.01; Si -5.78 -4.21 -10.98; Mo 5.39 5.07 -11.04; Mo -5.81 -6.71 -10.98"}, "run_times": ["relaxations with the learned potential PET-MAD, which propose the guest's sites, 3 runs (81 to 202 atoms): 66 to 541 s each on 16 vCPUs (AMD EPYC, Intel Xeon).", "r²SCAN relaxation, 5 runs (81 atoms): 65 to 439 s each on 8 vCPUs (AMD EPYC, Intel Xeon).", "r²SCAN single point, with a search for lower electronic states, in the DFT code, 4 runs (81 atoms): 222 to 372 s each on 8 vCPUs (AMD EPYC).", "PBEsol stresses of the perfect crystal, for its lattice, in the DFT code (3 atoms): 20 s on 16 vCPUs (AMD EPYC).", "PBEsol single point, with a search for lower electronic states, in the DFT code, 4 runs (81 atoms): 78 to 239 s each on 8 vCPUs (AMD EPYC, Intel Xeon).", "RPBE stresses of the perfect crystal, for its lattice, in the DFT code (3 atoms): 19 s on 16 vCPUs (AMD EPYC).", "RPBE single point, with a search for lower electronic states, in the DFT code, 4 runs (81 atoms): 99 to 122 s each on 8 vCPUs (AMD EPYC, Intel Xeon).", "r²SCAN relaxation, 14 runs (202 atoms): 279 to 1,412 s each on 16 vCPUs (AMD EPYC, Intel Xeon).", "r²SCAN single point, with a search for lower electronic states, in the DFT code, 2 runs (202 atoms): 53 to 83 s each on one H200.", "r²SCAN relaxation, 2 runs (202 to 432 atoms): 18 s each on one H100.", "r²SCAN single point, with a search for lower electronic states, in the DFT code, 10 runs (202 to 432 atoms): 46 to 95 s each on one H100.", "PBEsol single point, with a search for lower electronic states, in the DFT code (202 atoms): 472 s on 16 vCPUs (AMD EPYC).", "PBEsol single point, with a search for lower electronic states, in the DFT code, 2 runs (202 atoms): 26 to 37 s each on one H200.", "RPBE single point, with a search for lower electronic states, in the DFT code (202 atoms): 628 s on 16 vCPUs (Intel Xeon).", "RPBE single point, with a search for lower electronic states, in the DFT code, 2 runs (202 atoms): 26 to 37 s each on one H200.", "r²SCAN relaxation (202 atoms): 16 s on one H200.", "PBEsol single point, with a search for lower electronic states, in the DFT code, 4 runs (202 to 432 atoms): 24 to 39 s each on one H100.", "RPBE single point, with a search for lower electronic states, in the DFT code, 4 runs (202 to 432 atoms): 24 to 51 s each on one H100.", "rev-vdW-DF2 stresses of the perfect crystal, for its lattice, in the DFT code (3 atoms): 36 s on 16 vCPUs (Intel Xeon).", "rev-vdW-DF2 single point, with a search for lower electronic states, in the DFT code, 2 runs (81 atoms): 110 to 112 s each on 8 vCPUs (AMD EPYC).", "rev-vdW-DF2 single point, with a search for lower electronic states, in the DFT code, 2 runs (432 atoms): 26 to 34 s each on one H100."]}